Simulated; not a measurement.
{"formula": "VPt3", "space_group": "I4/mmm", "property": "relaxed structure and ground state", "method": {"name": "BLYP", "program": "dft", "in_general": "The crystal is relaxed with density functional theory in a plane-wave PAW code, using BLYP, a GGA functional, with spin. DFT starts from a learned potential's guess (PET-MAD or PET-OMat) where that lies near the starting structure, and from the starting structure too where the guess goes far. A few collinear magnetic orders are tried wherever a moment survives, and the relaxation keeps the starting symmetry unless such an order lowers it. All this is at 0 K, for perfectly ordered crystals, without zero-point energy, spin–orbit coupling, a Hubbard U or long-range dispersion forces."}, "structure": {"cell": {"a": 3.957, "c": 8.083}, "sites": [["V", "2a", 0, 0, 0], ["Pt", "2b", 0, 0, 0.5], ["Pt", "4d", 0, 0.5, 0.25]], "relaxed_in": "BLYP", "starting_structure": "a measured one from the Crystallography Open Database", "before_relaxation": {"space_group": "I4/mmm", "cell": {"a": 3.861, "c": 7.824}, "sites": [["V", "2a", 0, 0, 0], ["Pt", "2b", 0, 0, 0.5], ["Pt", "4d", 0, 0.5, 0.25]]}}, "values": {"volume_Å3_per_atom": 15.82, "density_g_per_cm3": 16.69, "formation_energy_eV_per_atom": -0.452, "band_gap_eV": 0.0, "magnetic_order": "antiferromagnetic", "net_spin_moment_μB_per_formula_unit": 0.0, "largest_atomic_spin_moment_μB": 1.05}, "measured": ["Measured at an unlisted temperature: a = 3.861 Å and c = 7.824 Å (Dwight et al., Acta Crystallographica 14, 75, 1961; COD 2311011). The relaxed volume is 8.5% larger."], "notes_on_the_results": {"notes": ["Relaxed VPt₃: space group I4/mmm, 4 atoms in the primitive cell, 15.82 Å³ per atom, 16.69 g/cm³", "Neighbours: V has 12 Pt (4 at 2.80 and 8 at 2.83 Å) [cuboctahedron]. Pt1 has 4 V at 2.80 Å and 8 Pt at 2.83 Å [cuboctahedron]. Pt2 has 8 Pt (4 at 2.80 and 4 at 2.83 Å) and 4 V at 2.83 Å [cuboctahedron]. The shortest V–V distance is 3.96 Å.", "Formation energy: −0.452 eV per atom, from bcc V (space group Im-3m) and fcc Pt (space group Fm-3m).", "Magnetism: antiferromagnetic, with no net moment. Spins are opposed in all of the V–V pairs at 3.96 Å and in half at 4.92 Å. The spins form alternating (110) layers, 2.8 Å apart. The moments within atomic spheres, whose radii are about 0.4 of each atom's shortest bond and so grow with it, are V ±1.05, Pt1 ±0.06 μB.", "This is the lowest state found from five collinear starts. On the structure relaxed from parallel spins, rougher runs with fewer k-points give the states these energies in meV per V, by the share of V–V pairs that are opposed: this order (all at 3.96 Å and half at 4.91 Å), −14.7; parallel, 0; none at 3.96 Å and all at 4.91 Å, +1.5; no moments, +30. With each relaxed and with the full k-points, this state lies 13.8 meV per V below parallel spins.", "Band gap (BLYP): none, so it is a metal. The density of states at the Fermi level, averaged over about 0.1 eV, is 0.86 per eV per atom."]}, "run_times": {"this_calculation": ["The learned potential PET-OMat, first guess at the structure, which DFT may not use (4 atoms): 9 s on 4 vCPUs (Intel Xeon).", "BLYP single point, 5 runs: from 4 s (4 atoms, 147 k-points, spin-polarised) to 16 s (8 atoms, 300 k-points, spin-polarised, light settings) on 4 vCPUs, summing to 42 s.", "BLYP single point (8 atoms, 1,728 k-points, spin-polarised): 13 s on 16 vCPUs (AMD EPYC).", "BLYP relaxation (4 atoms, 600 k-points, spin-polarised, 6 steps): 11 s on 4 vCPUs (Intel Xeon).", "BLYP relaxation, 2 runs (spin-polarised, 4 steps): 12 s (4 atoms, 3,456 k-points) and 24 s (8 atoms, 1,728 k-points) on 16 vCPUs (Intel Xeon).", "BLYP single point (8 atoms, 300 k-points, spin-polarised, light settings): 43 s on 4 vCPUs (Intel Xeon).", "BLYP single point with band energies (8 atoms, 1,728 k-points, bands at 270 k-points, spin-polarised): 19 s on 16 vCPUs (AMD EPYC).", "Together these used 25 vCPU-minutes."]}}